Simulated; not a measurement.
{"formula": "Rb2S2", "space_group": "P-62m", "property": "Pockels effect", "method": {"name": "r²SCAN perturbation theory for χ⁽²⁾, the Raman tensors and the Born charges, and r²SCAN+rVV10 finite displacements for the vibrations at Γ, in a clamped cell at 0 K and at low optical frequency", "program": "The DFT code, with our own scripts for combining those by Veithen, Gonze and Ghosez's formula", "known_error": "In our tests on ten bulk crystals with gaps over 1.5 eV in r²SCAN, a main entry was typically 16% from the measured one and 0.6 to 1.3 times it, but three or four times off against films of AlN and GaN, and other entries were rougher."}, "notes": ["r is in Voigt's notation, with x along a and z along c. Symmetry gives the entries that aren't listed, and all change sign in the inverted crystal.", "Each largest value is over all polarisations of the light and directions of the field. The field's sense, which isn't given, is the one that makes r positive, and its parts' signs follow that.", "A field E changes the refractive index n by −n³rE/2.", "The remaining notes are on the crystal's structure and ground state.", "The gap in r²SCAN+rVV10 is typically 20 to 30% too narrow, by our tests."], "structure": {"cell": {"a": 8.855, "c": 5.981}, "sites": [["Rb", "3f", 0.3054, 0, 0], ["Rb", "3g", 0.6408, 0, 0.5], ["S", "2e", 0, 0, 0.3228], ["S", "4h", "1/3", "2/3", 0.1786]], "relaxed_in": "r²SCAN+rVV10", "starting_structure": "a calculated one from the Materials Project"}, "values": {"largest_r_pm_per_V": 0.35, "largest_n3r_pm_per_V": 1.64, "largest_n3r_over_the_permittivity_along_the_field_pm_per_V": 0.35, "of_the_largest_r": {"light_polarised": "along a", "field": "along a", "electrons_part_pm_per_V": 0.13, "ions_part_pm_per_V": 0.22, "clamped_permittivity_along_the_field": 4.7, "vibrations_that_give_most": [{"frequency_cm-1": 82, "part_pm_per_V": 0.39, "kinetic_energy": "95% on Rb"}, {"frequency_cm-1": 151, "part_pm_per_V": -0.28, "kinetic_energy": "78% on S and 22% on Rb"}, {"frequency_cm-1": 74, "part_pm_per_V": 0.12, "kinetic_energy": "95% on Rb"}]}, "r_pm_per_V": {"r11": -0.35}, "electrons_parts_pm_per_V": {"r11": -0.13}, "ions_parts_pm_per_V": {"r11": -0.22}, "refractive_indices_for_light_polarised": {"across c": 1.667, "along c": 1.836}}, "ground_state": {"method": "r²SCAN+rVV10", "program": "dft", "energy_above_hull_meV_per_atom": 0, "magnetic_order": "none"}, "notes_on_the_results": {"notes": ["The electrons' response keeps r²SCAN's own gap, which is about 1.9 eV on its k-mesh, though a mesh can miss the band edges. The cell is clamped, as above its acoustic resonances, so the part that a piezoelectric strain adds is left out.", "The product n³r is largest for about the same light and field as r.", "The ratio of n³r to the clamped permittivity along the field is largest for about the same light and field as r."]}, "run_times": {"this_property": ["r²SCAN DFPT Raman tensors and χ⁽²⁾ with their ground state (12 atoms, 36 k-points, 80-point k-mesh for the density and further k-points of its own for the field's response): 85 s on 16 vCPUs (AMD EPYC).", "r²SCAN+rVV10 finite-difference Γ-point phonons with their ground state (12 atoms, 45 k-points): 97 s on 4 vCPUs (Intel Xeon 6975P-C).", "r²SCAN DFPT permittivity and Born charges with their ground state (12 atoms, 45 k-points, further k-points of its own for the field's response): 17 s on 16 vCPUs (AMD EPYC).", "Together these used 34 vCPU-minutes."]}}